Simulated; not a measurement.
{"step": "BH2N(CH3)2* → N(CH3)2* + BH2*", "face": "W(110)", "about": "Part of a network of reactions for the thermal atomic layer deposition of W on itself. The slab was cut from the crystal at rev-vdW-DF2's lattice (a = 3.172 Å), and is 6.7 Å thick, with its lowest 50% of atoms held. In rev-vdW-DF2's tests of this slab with Cl, CO and an adatom, a finer k-mesh than the energies' moved an energy of adsorption by up to 0.04 eV (2.1%), a wider cell (where the site was the same) by 0.010 eV (0.5%), and more held layers by 0.02 eV (0.8%), where the percentages are of those energies' mean size.", "method": "Plane-wave PAW DFT in our DFT code. rev-vdW-DF2 made the structures and vibrations, from starts that learned potentials proposed, and r²SCAN+rVV10, optB88-vdW and RPBE are single points on those structures. optB88-vdW is close kin to rev-vdW-DF2, so their agreement shows little, and RPBE has no dispersion, so it binds large fragments too weakly. A star marks what is adsorbed. Each fragment is alone in its cell on a clean face, where a film that grows is crowded and rough. Energies are electronic, with no zero-point energy unless they say so. The slab is W64, with its lowest 32 atoms held, in a cell of 1.14 nm² by 25 Å, with a dipole correction. Its k-mesh is 3×3 for structures and 3×3 for energies, which are extrapolated from a Gaussian smearing of 0.2 eV. Each energy had a search for lower electronic states. rev-vdW-DF2's also tested for a magnet, and the other methods have spin only where it found one. Wavenumbers are with the slab held still, so by the reduced mass the stretch of a bond to one of its atoms is too low, by up to about half where that atom is much the lighter. Reactants and products are each at their lowest found, and apart, from runs that aren't among those timed here. Free molecules and solids were relaxed in rev-vdW-DF2 too, in cells and meshes of their own, and each method has one cutoff for them and the slab. Atoms count as bonded within 1.22 times the sum of their covalent radii plus 0.1 Å, and hollows of different stacking aren't told apart.", "search": "The learned potential PET-MAD began 18 scans and 40 guesses with the bonds half made, and refined the lowest, which it also tried at 24 other places. Another learned potential climbed from 32 copies of the lowest tops. DFT tried 2 of the lowest paths, and a lower one may exist. Moves between sites and conformers are taken to be faster than the step. One calculator jumped between all these structures, which is the likely cause of any warning on its trajectory's energy.", "known_errors": ["Against 15 barriers of small molecules on Ru, Rh, Ir and NiAl, derived from measurements (three are those of functionals that match molecular beams, one of them RPBE), the mean absolute error was 0.41 eV (46% of the mean size) in rev-vdW-DF2, 0.50 (55%) in r²SCAN+rVV10, 0.35 (39%) in optB88-vdW and 0.16 (18%) in RPBE. On average rev-vdW-DF2 put the 7 from the gas 0.56 eV (77%) too low, the 5 splittings on the surface 0.29 eV (31%) too low and the 3 recombinations 0.28 eV (22%) too high. In rev-vdW-DF2, 29 differences between them of over 0.2 eV (0.87 on average) were 58% off, and 86% had the right sign. So rev-vdW-DF2 missed our pass mark (0.2 eV and 25%, with differences under 50% off and 85% right in sign). RPBE met it. Trends between faces are barely tested. No measured case had a halogen, a precursor or a large ligand, or was on Mo or a silicide.", "A random 162 steps were searched again on PET-MAD alone, about three times as hard and from another seed. In rev-vdW-DF2 its top was over 0.1 eV lower (about 14% of a typical barrier) in 24, and that much higher in 11. Only 10 of the lower ones were converged saddles that lead to the products, and those were at most 0.5 eV lower.", "As a test of the program alone, VASP made r²SCAN+rVV10 single points on the same structures for 1099 steps of smaller fragments without spin. Its barriers differed from our DFT code's by a mean 0.004 eV (0.6% of their mean size), and by at most 0.03."], "outcome": "The top is a saddle that was converged on DFT's forces, with a negative curvature along its mode. DFT relaxations from its two sides gave the structures before and after it. Those could stop at 0.05 eV/Å, so either may be a shelf and no true minimum.", "top_above_the_reactants_eV": {"rev-vdW-DF2": 1.16, "r²SCAN+rVV10": 1.18, "optB88-vdW": 1.14, "RPBE": 1.09, "range": "0.09 eV, 8% of their mean size (0.04 eV without RPBE)"}, "top_above_the_free_molecule_eV": {"rev-vdW-DF2": -1.58, "r²SCAN+rVV10": -1.95, "optB88-vdW": -1.44, "RPBE": -0.5, "range": "1.45 eV, 106% of their mean size (0.51 eV without RPBE)", "signs": "agree"}, "reaction_energy_eV": {"rev-vdW-DF2": 0.36, "r²SCAN+rVV10": 0.26, "optB88-vdW": 0.37, "RPBE": 0.38, "range": "0.12 eV, 35% of their mean size (0.11 eV without RPBE)", "signs": "agree"}, "rates": {"about": "By transition-state theory, at kT/h over the highest in free energy of the top and the two sides, with no tunnelling, diffusion or count of equivalent paths. Where two fragments meet, a constant is per site, and is to be multiplied by both coverages. The adsorbate's atoms vibrate harmonically on a rigid slab, with imaginary modes and those under 50 cm⁻¹ raised to that, which understates the entropy of what is loosely bound.", "°C": [200, 300, 400], "forward": {"rev-vdW-DF2_zero_point_change_to_the_top_eV": -0.13, "rev-vdW-DF2_prefactor_over_the_top_at_300_°C_per_s": "5.1e+13", "log10_rate_constant_per_s": {"rev-vdW-DF2": [2.6, 4.6, 6.1], "r²SCAN+rVV10": [2.3, 4.4, 5.9], "optB88-vdW": [2.8, 4.8, 6.2], "RPBE": [3.3, 5.2, 6.6], "range": [1.0, 0.8, 0.7], "range_without_RPBE": [0.5, 0.4, 0.3]}}, "backward": {"rev-vdW-DF2_zero_point_change_to_the_top_eV": 0.02, "rev-vdW-DF2_prefactor_over_the_top_at_300_°C_per_s": "7.3e+12", "log10_rate_constant_per_s": {"rev-vdW-DF2": [4.2, 5.7, 6.8], "r²SCAN+rVV10": [2.8, 4.6, 5.8], "optB88-vdW": [4.5, 6.0, 7.0], "RPBE": [5.0, 6.4, 7.4], "range": [2.2, 1.8, 1.6], "range_without_RPBE": [1.7, 1.4, 1.2]}}, "from_the_gas": {"about": "Of an ideal gas that is trapped at every collision, and then either leaves or takes this step, on 15 sites a nm².", "collisions_per_site_and_s_at_10_Pa": [11000.0, 9700.0, 9000.0], "log10_chance_per_collision": {"rev-vdW-DF2": [0.0, 0.0, 0.0], "r²SCAN+rVV10": [0.0, 0.0, 0.0], "optB88-vdW": [0.0, 0.0, 0.0], "RPBE": [0.0, -0.1, -0.2], "range": [0.0, 0.1, 0.2], "range_without_RPBE": [0.0, 0.0, 0.0]}}}, "in_rev-vdW-DF2": {"apart": {"BH2N(CH3)2*": "B to 3 W; H to 1 W (×2); N to 1 W", "BH2*": "B to 4 W; H to 1 W (×2)", "N(CH3)2*": "N to 2 W"}, "along_the_path": {"before": {"eV_against_the_top_on_the_structures_mesh": -1.0, "parting_B1–N4_Å": 1.52, "bonded": "B to 3 W; H to 1 W (×2); N to 1 W"}, "top": {"eV_against_the_top_on_the_structures_mesh": 0.0, "parting_B1–N4_Å": 2.38, "bonded": "B to 3 W; H to 1 W (×2); N to 1 W"}, "after": {"eV_against_the_top_on_the_structures_mesh": -0.1, "parting_B1–N4_Å": 3.03, "bonded": "B to 3 W; H to 1 W (×2); N to 1 W"}}, "at_the_top": {"bonds_to_the_slab_Å": {"B1–W(s)": [2.2, 2.2, 2.49], "H2–W(s)": [2.12], "H3–W(s)": [2.12], "N4–W(s)": [2.05]}, "own_bonds_Å": {"B1–H2": 1.25, "B1–H3": 1.25, "N4–C5": 1.46, "N4–C9": 1.46}, "bader_charge_e": -0.93, "bader_charges_e": {"B1": 0.48, "N4": -1.04, "C5": 0.32, "C9": 0.32}, "work_function_eV": {"clean": 5.02, "with_it": 4.33}, "d_band_centre_of_the_bonded_atoms_when_clean_eV": 0.0, "largest_move_of_a_slab_atom_Å": 0.22, "wavenumbers_cm-1": "236i 69 103 114 198 199 278 302 325 371 466 529 552 636 659 914 991 1004 1044 1090 1114 1185 1366 1386 1394 1413 1414 1432 2160 2255 2867 2870 2923 2926 2958 2958", "structure_Å": "B1 0.00 0.00 1.52; H2 0.44 1.02 2.09; H3 -0.82 -0.75 2.09; N4 1.84 -1.30 2.26; C5 1.32 -2.39 3.08; H6 0.95 -2.01 4.04; H7 0.49 -2.91 2.56; H8 2.11 -3.14 3.28; C9 2.70 -0.45 3.08; H10 2.91 0.50 2.56; H11 2.21 -0.22 4.04; H12 3.66 -0.95 3.28; W(s) -1.08 -1.21 0.03; W(s) 1.73 -1.22 0.21; W(s) 0.78 1.42 0.03"}}, "notes": ["No barrier was sought between the gas and its adsorbed state."], "run_times": ["a search for a fragment's poses with the learned potential PET-MAD (76 atoms): 312 s on 16 vCPUs (AMD EPYC).", "a search for a step's saddles with the learned potential PET-MAD (76 atoms): 581 s on 16 vCPUs (Intel Xeon).", "rev-vdW-DF2 search for a saddle and its ends in our DFT code, with the learned potential PET-MAD choosing the steps (76 atoms): 1,188 s on 16 vCPUs (AMD EPYC).", "rev-vdW-DF2 relaxation of a slab in our DFT code (64 atoms): 78 s on 16 vCPUs (Intel Xeon).", "rev-vdW-DF2 single point on a slab in our DFT code, with a search for lower electronic states, 3 runs (64 to 76 atoms): 122 to 344 s each on 16 vCPUs (AMD EPYC, Intel Xeon).", "r²SCAN+rVV10 single point on a slab in our DFT code, with a search for lower electronic states, 2 runs (64 to 76 atoms): 130 to 151 s each on 16 vCPUs (AMD EPYC).", "optB88-vdW single point on a slab in our DFT code, with a search for lower electronic states, 2 runs (64 to 76 atoms): 45 to 588 s each on 16 vCPUs (AMD EPYC, Intel Xeon).", "RPBE single point on a slab in our DFT code, with a search for lower electronic states, 2 runs (64 to 76 atoms): 29 to 100 s each on 16 vCPUs (AMD EPYC, Intel Xeon).", "searches for saddles and their ends with a learned potential, and not DFT (76 atoms): 33 s on one shared H100.", "rev-vdW-DF2 force constants of an adsorbate by finite differences in our DFT code, 2 runs (76 atoms): 1,171 to 1,366 s each on 16 vCPUs (AMD EPYC)."]}